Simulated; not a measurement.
{"material": "amorphous Al₃O₃N", "defect": "interstitial Al", "method": "These results are calculated by density functional theory, in the hybrid HSE06 unless a key names another functional. The film is modelled by 6 periodic cells, with no surface, which were chosen from 12 for a low energy and a wide gap. First the learned potential PET-MAD-S 1.6 quenched them from the melt at about 60 K/ps, with springs to keep hot anions from pairing. r²SCAN then aged each by keeping whichever of over 100 local disturbances lowered it, and r²SCAN+rVV10 relaxed it to zero stress. Plain r²SCAN then relaxed its atoms once more. Each site is a random hollow of a cell. The film only relaxes about the defect, and isn't melted or annealed with it. The search can move the defect by a bond or more, and to another place at each charge. Our plane-wave PAW DFT code relaxed each charge at fixed volume and spin, first in r²SCAN (500 eV) from distorted starts and from the neighbouring charges' structures, and then in HSE06 (450 eV) from the best of those, at the k-point (¼, ¼, ¼), with Γ too for the band edges. Spin–orbit coupling and zero-point motion are left out. Charged cells have Kumagai and Oba's correction, and vertical levels that of Gake et al., both in our own code, with the film's dielectric constants from perturbation theory in r²SCAN, at Γ in one to three of its cells.", "known_error": "In our tests, mostly on vacancies, H and main-group guests in oxides and nitrides, a site's thermodynamic level in HSE06 moved by 0.05 eV in VASP at the same structures (root mean square), by 0.2 in a cell four times as large, and by 0.2 with 60% more starts, which moved a mean of six sites by 0.1. Most hardly moved, and a few by 1 eV or more. Those starts moved HSE06's vertical levels by 0.4 eV, and formation energies in both HSE06 and r²SCAN by 0.2, apart from two sites in Si₃N₄. Where we compared them, HSE06's gaps of such cells lay from about 1.5 eV under measured ones (SiO₂ and AlN) to about 1 over (Nb₂O₅), so whether a level near an edge is in a real film's gap isn't settled.", "check_against_measurements": "We found no measured level of an identified defect in an amorphous nitride. In HSE06, eleven vertical levels in amorphous oxides were 0.9 eV from measured absorption, photoemission and detrapping energies (root mean square), which misses our bar of 0.6, though an absorption also has the attraction that these leave out. The error in a change was 1.2 eV, against 2.1 for predicting none. HSE06's thermodynamic levels in two silicate glasses failed against redox potentials in melts: under 80% of pairs were in order, and changes were worse than predicting none. A melt compensates each charge and these cells don't, and the errors follow the defect's charge, by about 1 eV for each unit.", "definitions": "A level is the Fermi level at which two relaxed charges are equal in energy, whatever barrier lies between them. A vertical level keeps the atoms of its first charge, and has no attraction between electron and hole. Each method's edges are its own highest filled and lowest empty levels of the same cell with nothing added. They can be tail states, and they and the film's own traps can lie on the miscoordinated atoms that a fast quench leaves. U is the level at which a charge gains an electron less that at which it loses one. It is given only at sites where every carrier is on or beside the defect, so its mean needn't be the difference of the mean levels. A carrier counts as spread if under about half of it lies in a sphere of 15 atoms' volume. So small a cell can't hold a shallow, hydrogen-like state. A state with no unpaired electron is spin-restricted. Each method has its own state of each charge, which is the lowest that it found, except that one with a spread carrier has to be 0.7 eV lower to count, and one with a carrier trapped elsewhere 0.5 eV. Charges that weren't tried can be lower, as the film itself can trap further carriers. A bond is any contact within 0.45 Å of the covalent radii's sum that no third atom bridges at over 80°. Formation energies have the Fermi level at the method's own valence edge, and exchange atoms with fcc Al. They leave out what the glass itself gained, where undoing the defect shows a gain.", "charges_tried": ["+3", "+2", "+1"], "sites": 6, "levels": [{"charges": "+3/+2", "above_valence_edge_in_hse06_ev": {"mean": 3.13, "standard_deviation": 1.15, "sites": 6}, "below_conduction_edge_in_hse06_ev": {"mean": 1.44, "standard_deviation": 0.87, "sites": 6}, "above_valence_edge_by_site_in_hse06_ev": [3.18, 3.02, 4.81, 3.13, 3.42, 1.21], "above_valence_edge_where_all_carriers_are_on_or_beside_the_defect_in_hse06_ev": {"mean": 3.07, "standard_deviation": 1.28, "sites": 5}, "above_valence_edge_in_r2scan_ev": {"mean": 2.4, "standard_deviation": 1.12, "sites": 6}, "notes_on_hse06": ["At 1 of the 6 sites a carrier lies mainly on the film's atoms beyond the defect's first neighbours at charge +2, in a trap that the film has anyway or that the defect made, or the defect has moved."]}, {"charges": "+2/+1", "above_valence_edge_in_hse06_ev": {"mean": 2.85, "standard_deviation": 0.92, "sites": 6}, "below_conduction_edge_in_hse06_ev": {"mean": 1.72, "standard_deviation": 0.7, "sites": 6}, "above_valence_edge_by_site_in_hse06_ev": [2.75, 3.39, 3.46, 2.33, 3.84, 1.32], "above_valence_edge_where_all_carriers_are_on_or_beside_the_defect_in_hse06_ev": {"mean": 2.65, "standard_deviation": 0.88, "sites": 5}, "above_valence_edge_in_r2scan_ev": {"mean": 2.29, "standard_deviation": 0.93, "sites": 6}, "notes_on_hse06": ["At 1 of the 6 sites a carrier lies mainly on the film's atoms beyond the defect's first neighbours at charge +2, in a trap that the film has anyway or that the defect made, or the defect has moved."]}, {"charges": "+3/+1", "above_valence_edge_in_hse06_ev": {"mean": 2.99, "standard_deviation": 0.98, "sites": 6}, "below_conduction_edge_in_hse06_ev": {"mean": 1.58, "standard_deviation": 0.71, "sites": 6}, "above_valence_edge_by_site_in_hse06_ev": [2.97, 3.21, 4.13, 2.73, 3.63, 1.27], "above_valence_edge_in_r2scan_ev": {"mean": 2.34, "standard_deviation": 0.96, "sites": 6}}], "vertical_levels": [{"from_charge": "+3", "to_charge": "+2", "above_valence_edge_in_hse06_ev": {"mean": 3.31, "sites": 1}, "below_conduction_edge_in_hse06_ev": {"mean": 0.65, "sites": 1}, "above_valence_edge_by_site_in_hse06_ev": [null, null, null, null, null, 3.31], "notes_on_hse06": ["At 5 of the 6 sites there is no value, as a carrier lay away from the defect, the orbital nearest the gap wasn't the defect's, the changed state wasn't found on it, or a calculation failed. The mean leaves such sites out."]}, {"from_charge": "+2", "to_charge": "+3", "above_valence_edge_in_hse06_ev": {"mean": 0.54, "standard_deviation": 1.16, "sites": 5}, "below_conduction_edge_in_hse06_ev": {"mean": 4.04, "standard_deviation": 0.82, "sites": 5}, "above_valence_edge_by_site_in_hse06_ev": [0.59, 1.31, 1.86, 0.09, null, -1.14], "notes_on_hse06": ["At 1 of the 6 sites there is no value, as a carrier lay away from the defect, the orbital nearest the gap wasn't the defect's, the changed state wasn't found on it, or a calculation failed. The mean leaves such sites out.", "At 1 of the 6 sites it lies within the valence band."]}, {"from_charge": "+2", "to_charge": "+1", "above_valence_edge_in_hse06_ev": {"mean": 3.59, "standard_deviation": 0.86, "sites": 3}, "below_conduction_edge_in_hse06_ev": {"mean": 0.83, "standard_deviation": 0.52, "sites": 3}, "above_valence_edge_by_site_in_hse06_ev": [4.42, null, null, 3.63, null, 2.71], "notes_on_hse06": ["At 3 of the 6 sites there is no value, as a carrier lay away from the defect, the orbital nearest the gap wasn't the defect's, the changed state wasn't found on it, or a calculation failed. The mean leaves such sites out."]}, {"from_charge": "+1", "to_charge": "+2", "above_valence_edge_in_hse06_ev": {"mean": 0.93, "standard_deviation": 0.85, "sites": 5}, "below_conduction_edge_in_hse06_ev": {"mean": 3.65, "standard_deviation": 0.6, "sites": 5}, "above_valence_edge_by_site_in_hse06_ev": [0.26, 1.82, 1.69, 1.01, null, -0.11], "notes_on_hse06": ["At 1 of the 6 sites there is no value, as a carrier lay away from the defect, the orbital nearest the gap wasn't the defect's, the changed state wasn't found on it, or a calculation failed. The mean leaves such sites out.", "At 1 of the 6 sites it lies within the valence band."]}], "u_by_charge_in_hse06_ev": {"+2": {"mean": -0.42, "standard_deviation": 0.69, "sites": 5}}, "states_in_hse06": [{"charge": "+3", "sites_where_it_is_the_lowest_of_the_charges_tried_somewhere_in_the_gap": 6, "sites_by_unpaired_electrons": {"0": 6}, "formation_energy_in_r2scan_ev": {"mean": -5.35, "standard_deviation": 1.55, "sites": 6}}, {"charge": "+2", "sites_by_where_its_carriers_lie": {"on or beside the defect": 5, "some trapped elsewhere in the film": 1}, "sites_where_it_is_the_lowest_of_the_charges_tried_somewhere_in_the_gap": 3, "sites_by_unpaired_electrons": {"1": 6}, "sites_by_element_with_most_spin": {"Al": 6}, "formation_energy_in_r2scan_ev": {"mean": -2.95, "standard_deviation": 0.58, "sites": 6}}, {"charge": "+1", "sites_by_where_its_carriers_lie": {"on or beside the defect": 6}, "sites_where_it_is_the_lowest_of_the_charges_tried_somewhere_in_the_gap": 6, "sites_by_unpaired_electrons": {"0": 6}, "formation_energy_in_r2scan_ev": {"mean": -0.66, "standard_deviation": 0.45, "sites": 6}}], "film": {"cells": 6, "atoms_in_a_cell": {"Al": 48, "N": 16, "O": 48}, "atoms_of_all_its_cells_by_number_of_bonds_in_r2scan": {"Al": {"4": 186, "5": 93, "6": 9}, "N": {"3": 4, "4": 92}, "O": {"2": 8, "3": 255, "4": 25}}, "density_in_r2scan_rvv10_g_per_cm3": 3.16, "static_dielectric_constant_in_r2scan": 9.03, "electronic_dielectric_constant_in_r2scan": 3.19, "gap_in_hse06_ev": 4.57, "gap_in_r2scan_ev": 3.68, "cells_found_to_trap_one_hole_stably_with_nothing_added_in_hse06": "6 of 6", "level_of_that_hole_above_valence_edge_in_hse06_ev": {"mean": 0.97, "standard_deviation": 0.38, "sites": 6}, "cells_found_to_trap_one_electron_stably_with_nothing_added_in_hse06": "0 of 6"}, "run_times": ["a batch of r²SCAN relaxations in our DFT code, 127 runs (112 to 113 atoms): 11 to 702 s each on 16 vCPUs (AMD EPYC, Intel Xeon).", "a batch of r²SCAN single points in our DFT code, 6 runs (112 atoms): 9 to 14 s each on 16 vCPUs (AMD EPYC).", "a batch of HSE06 relaxations in our DFT code, 31 runs (112 to 113 atoms): 47 to 381 s each on 16 vCPUs (AMD EPYC, Intel Xeon).", "a batch of HSE06 single points in our DFT code, 12 runs (112 to 113 atoms): 21 to 378 s each on 16 vCPUs (AMD EPYC)."]}